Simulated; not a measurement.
{"formula": "K3ReO2(CN)4", "space_group": "P-1", "property": "Seebeck coefficient against doping and temperature", "of": {"carriers": "electrons"}, "method": {"name": "Boltzmann equation at a constant relaxation time, on HSE06's bands with spin–orbit coupling, as our own script fitted them to its levels and r²SCAN's", "program": "The DFT code and BoltzTraP2 26.3.1", "known_error": "In our only tests with gaps over 1 eV in r²SCAN, on three oxides and TiCoSb, whose gaps reach 2.2 eV, it fell short of all 14 measured coefficients, typically by a third."}, "notes": ["BoltzTraP2 interpolated the bands from 76 k-points that symmetry leaves distinct, and misses further points near the edges by about 1 meV.", "Each mass is that of one parabolic band with as many electrons and the same conductivity or Seebeck coefficient.", "The values without an axis are for grains of all orientations side by side. In so low a symmetry the axes are the conductivity's principal ones, which are found anew at each doping and temperature.", "While one sign of carrier conducts, the coefficient depends on how the relaxation time changes with energy, and not on its length. The second set of values has scattering in proportion to the density of states, which in doped crystals missed measurements by more, nearly always falling short, and sometimes had the wrong sign.", "The highest power factor is sought among the dopings of 10¹⁷ to 10²¹ per cm³ that give the coefficient the carriers' own sign, and leave the Fermi level within 0.5 eV of the gap.", "Doping only moves the Fermi level in the static crystal's bands, which is crude at 10²¹ per cm³. Phonon drag and polarons are left out, and whether the crystal can be so doped or so heated isn't calculated.", "The remaining notes are on the crystal's structure and ground state.", "The gap in r²SCAN is typically 20 to 30% too narrow, by our tests."], "caution": "Some of these results are doubtful; see the notes after them.", "structure": {"cell": {"a": 6.315, "b": 6.968, "c": 7.45, "alpha": 107.87, "beta": 110.14, "gamma": 104.72}, "sites": [["K", "1a", 0, 0, 0], ["K", "2i", 0.4588, 0.6648, 0.3032], ["Re", "1g", 0, 0.5, 0.5], ["C", "2i", 0.1007, 0.4022, 0.7487], ["C", "2i", 0.3259, 0.7935, 0.6712], ["O", "2i", 0.1608, 0.3643, 0.3897], ["N", "2i", 0.1549, 0.3421, 0.8808], ["N", "2i", 0.4914, 0.0521, 0.2532]], "relaxed_in": "r²SCAN", "starting_structure": "a measured one from the Crystallography Open Database"}, "values": {"net_doping_per_cm3": [1e+18, 1e+19, 1e+20, 1e+21], "seebeck_coefficient_microvolt_per_K": {"300 K": [-752, -553, -354, -149], "600 K": [-766, -568, -369, -161], "900 K": [-778, -580, -380, -175]}, "seebeck_coefficient_with_scattering_by_density_of_states_microvolt_per_K": {"300 K": [-718, -520, -322, -127], "600 K": [-757, -558, -359, -154], "900 K": [-776, -577, -378, -174]}, "seebeck_coefficient_by_axis_microvolt_per_K": {"best conducting": {"300 K": [-751, -552, -353, -148], "600 K": [-766, -567, -368, -160], "900 K": [-776, -578, -379, -173]}, "second": {"300 K": [-743, -545, -346, -141], "600 K": [-762, -563, -364, -156], "900 K": [-774, -576, -376, -171]}, "third": {"300 K": [-774, -576, -377, -170], "600 K": [-780, -581, -382, -174], "900 K": [-793, -594, -395, -191]}}, "conductivity_over_relaxation_time_1e18_per_ohm_m_s": {"300 K": [0.0015, 0.015, 0.15, 1.3], "600 K": [0.0008, 0.008, 0.079, 0.69], "900 K": [0.00054, 0.0054, 0.054, 0.47]}, "conductivity_over_relaxation_time_by_axis_1e18_per_ohm_m_s": {"best conducting": {"300 K": [0.003, 0.03, 0.3, 2.5], "600 K": [0.0016, 0.016, 0.16, 1.4], "900 K": [0.0011, 0.011, 0.11, 0.94]}, "second": {"300 K": [0.001, 0.01, 0.1, 0.85], "600 K": [0.00052, 0.0052, 0.052, 0.44], "900 K": [0.00035, 0.0035, 0.034, 0.3]}, "third": {"300 K": [0.00046, 0.0046, 0.046, 0.43], "600 K": [0.00028, 0.0028, 0.028, 0.25], "900 K": [0.0002, 0.002, 0.02, 0.18]}}, "fermi_level_above_the_conduction_band_bottom_eV": {"300 K": [-0.18, -0.12, -0.06, 0.0], "600 K": [-0.41, -0.29, -0.17, -0.04], "900 K": [-0.64, -0.46, -0.28, -0.09]}, "conductivity_mass_in_electron_masses": {"300 K": [19, 19, 19, 22], "600 K": [35, 35, 36, 41], "900 K": [52, 52, 53, 60]}, "seebeck_mass_in_electron_masses": {"300 K": [7.4, 7.4, 7.3, 6.0], "600 K": [4.1, 4.1, 4.1, 3.4], "900 K": [3.0, 3.0, 3.0, 2.6]}, "highest_power_factor_over_relaxation_time_1e10_W_per_m_K2_s": {"300 K": 3.1, "600 K": 1.9, "900 K": 1.5}, "doping_at_that_power_factor_per_cm3": {"300 K": 6e+20, "600 K": 6e+20, "900 K": 7e+20}, "seebeck_coefficient_at_that_power_factor_microvolt_per_K": {"300 K": -202, "600 K": -204, "900 K": -203}, "gap_of_these_bands_eV": 3.88}, "ground_state": {"method": "r²SCAN", "program": "dft", "energy_above_hull_meV_per_atom": 126, "magnetic_order": "none"}, "notes_on_the_results": {"notes": ["The electrons are so heavy that they may hop rather than move in bands, which the calculation assumes.", "The bands are r²SCAN's, corrected by a fit to HSE06's own levels at 46 k-points. Near the edges the fit misses a point that is left out of it by about 1 meV, on average.", "The bands have a gap of 3.88 eV, against a gap of 2.78 eV in r²SCAN with spin–orbit coupling.", "Within 0.3 eV of their bottom, the conduction bands have minima at the zone-boundary point k = (0.5, 0, 0) (one valley) and at Γ (one valley, 0.28 eV higher). Here k is in the reciprocal axes of the conventional cell. Valleys with a barrier of under 15 meV between them count as one.", "The remaining notes are on the crystal's structure and ground state.", "Learned potentials relaxed some other structures of this formula and put them higher, and DFT didn't calculate them, so one may still be lower."]}, "run_times": {"this_property": ["r²SCAN+SOC single point with band energies, 4 runs (14 atoms, 36 k-points): from 7 s (bands at 10 k-points) to 48 s (bands at 76 k-points) on 16 vCPUs, summing to 89 s.", "Gaussian-process model of a hybrid's correction to the bands, 3 runs: 1 s each on 4 vCPUs (AMD EPYC), summing to 3 s.", "HSE06+SOC single point with band energies, 2 runs (14 atoms, 18 k-points, light settings): 2.2 min (bands at 20 k-points) and 2.8 min (bands at 16 k-points) on 16 vCPUs (Intel Xeon).", "BoltzTraP2, band interpolation and Boltzmann transport (14 atoms, 4 bands, 76 irreducible k-points): 3 s on 4 vCPUs (AMD EPYC).", "BoltzTraP2, band interpolation and search for valleys (14 atoms, 4 bands, 76 irreducible k-points): 1 s on 4 vCPUs (AMD EPYC).", "Together these used 1.8 vCPU-hours."]}}